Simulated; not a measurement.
{"material": "amorphous SiO₂/largely crystalline HfO₂ with an oxide layer of 50% Mo and 50% Pr", "family": "dipole layers between amorphous silica and largely crystalline hafnia", "design": {"dopant": "Pr", "codopant": "Mo", "share": 50}, "added_cations_1e14_per_cm2": {"Mo": 3.63, "Pr": 3.63}, "method": "Learned potentials made this structure. NEP89 quenched the two films, and PET-MAD relaxed them, and then, with every mass set to 25 u, melted the middle of the stack at 5000 K, held it at 3200 K for 4.5 ps, cooled it to 1400 K in 9 ps and then to 100 K, and relaxed it. r²SCAN in our DFT code at 500 eV (PAW, Γ point, dipole correction) then relaxed it for up to 12 steps, towards 0.12 eV/Å. Atoms tagged 0 stayed where the potentials put them, and those tagged 2 moved as one body. The undoped stacks' and crystalline oxides' values were calculated beforehand in our DFT code, with the same PAW files. A threshold shift is the vacuum step of a blank, which is the same stack with a layer of HfO₂, less this stack's. The learned potential is poor for open 4f shells, so it melted La in place of Pr, and only the DFT relaxation tells the two apart. There Pr is trivalent, with its 4f electrons held in the core, so their levels are left out of the gap.", "check_against_measurements": "This method missed its check: for six elements, differences between mean shifts were 0.32 V off, where 0.25 was allowed and predicting no change gives 0.44. That supports a large change's direction, and not its size. The other quantities are unchecked. No measured shift was compared for Mo. No measured shift was compared for Pr.", "limits": "There is no silicon channel, gate metal or fixed charge, and the layer was put at the interface by hand. The potentials have no explicit long-range electrostatics. PET-MAD's energies favour large dipoles more than r²SCAN's do, so it probably exaggerates differences between layers. The slab's free faces can set its gap. The melt's height is fixed by an assumed volume for each oxide, which the added thickness mostly repeats.", "note": "This is one small glass. Its step scatters from glass to glass by 0.6 to 1.2 V, depending on the layer, so only the mean of many is a prediction. A state's shares are as our DFT code divides it among the atoms, and another division would give other shares.", "caution": "Some of these results are doubtful; see the notes after them.", "zero_of_the_shifts": "The blank only adds HfO₂ to HfO₂, which should shift nothing, yet its vacuum step lies 0.26 ± 0.05 V from that of the stack with no layer, for an unknown cause. So the zero of these shifts is unsure by about that much, and those from the blank were mostly more negative than the measured ones.", "threshold_shift_of_all_cells_V": {"mean": -0.447, "standard_error": 0.077, "cells": 127, "mean_from_the_stack_with_no_layer": -0.185}, "r2SCAN": {"vacuum_step_hafnia_less_silica_eV": -1.619, "slab_gap_eV": 2.913, "highest_filled_state_shares": {"O": 0.96, "Si": 0.04, "Hf": 0.0, "Mo": 0.0, "Pr": 0.0}, "lowest_empty_state_shares": {"O": 0.4, "Si": 0.0, "Hf": 0.03, "Mo": 0.56, "Pr": 0.01}, "threshold_shift_V": 0.069, "largest_force_left_eV_per_angstrom": 0.12, "dopants": {"Mo": {"effective_coordination_number": 3.98, "oxygen_bond_angstrom": 1.793, "share_of_its_oxygens_on_Si": 0.29, "share_of_its_oxygens_on_Hf": 0.12}, "Pr": {"effective_coordination_number": 5.82, "oxygen_bond_angstrom": 2.435, "share_of_its_oxygens_on_Si": 0.36, "share_of_its_oxygens_on_Hf": 0.27}}, "Si_O_Si_bridges": 44, "oxygens_on_one_Si": 9, "O_O_bonds": 0}, "structure_from_the_learned_potentials": {"cell_angstrom": [10.5, 10.5, 30.0], "elements": "O O Si O O O O O O O Si O O O Si Si O O Si Si O O Si Si O O Si O Si Si O Si Si Si Si Si O Si Si O Si O Si O O O O O Si O O O O O O Si O O O O O O O Si O O Si O O O O O Hf O O Hf O O O O O Hf Hf Hf O Hf O O O O Hf O O O Hf O O Hf Hf O O O O O O O Hf O O O Hf Hf Hf O O O O O O O O Hf O O O Hf Hf Hf O Hf O Hf O O Hf O O O O Hf Hf Hf O O Mo O O O Mo O O O O Pr O O O O Mo O O Mo Pr Pr O O Pr O O O", "tags": "01011101001011010000100101111100011100000000010100001111011111011111100021121221221111222221221111221121121221112112212122112112122221121122122111111111111111111111111111", "positions_angstrom": [[8.918, 8.432, 8.275], [1.724, 8.931, 11.771], [9.775, 1.052, 7.041], [7.864, 10.056, 9.912], [9.863, 8.591, 10.743], [4.206, 8.403, 11.951], [4.837, 8.443, 7.873], [7.642, 1.284, 13.572], [6.283, 1.078, 8.489], [0.777, 1.049, 6.454], [4.223, 6.847, 12.445], [5.702, 6.305, 5.444], [0.394, 0.527, 11.052], [5.18, 6.543, 9.862], [7.134, 6.383, 6.317], [0.227, 9.557, 11.692], [3.78, 4.45, 5.19], [2.109, 9.531, 5.329], [1.842, 8.138, 6.17], [5.511, 2.351, 7.843], [8.487, 9.832, 15.438], [2.535, 3.349, 7.143], [4.111, 5.93, 5.84], [8.578, 3.582, 10.42], [6.579, 3.515, 7.62], [10.088, 9.623, 13.175], [0.336, 1.604, 9.849], [3.29, 5.856, 11.576], [10.008, 9.812, 14.784], [8.534, 8.595, 9.828], [4.159, 5.885, 7.464], [8.142, 3.76, 7.342], [2.794, 3.078, 8.712], [3.598, 1.962, 12.73], [2.403, 4.561, 11.221], [10.354, 4.262, 12.899], [8.94, 2.442, 6.742], [2.239, 0.499, 6.027], [9.228, 8.556, 6.684], [8.087, 7.658, 5.915], [5.133, 6.892, 8.307], [8.111, 5.044, 6.317], [3.501, 2.99, 5.879], [4.367, 2.756, 8.912], [4.866, 2.257, 6.369], [10.139, 2.926, 10.388], [2.849, 6.98, 5.521], [7.12, 4.731, 10.76], [3.508, 9.333, 8.202], [3.264, 0.193, 7.308], [6.653, 6.576, 7.859], [2.259, 8.384, 7.739], [7.602, 7.388, 10.404], [0.954, 4.863, 11.852], [2.846, 1.985, 14.204], [3.18, 9.535, 11.382], [0.204, 7.961, 6.227], [2.42, 4.382, 9.612], [7.624, 2.216, 10.519], [4.265, 8.099, 15.983], [3.407, 9.663, 9.776], [3.314, 0.494, 12.085], [8.663, 4.085, 8.853], [6.922, 0.846, 9.98], [5.857, 0.434, 11.156], [8.923, 4.028, 12.091], [6.526, 6.24, 10.756], [1.832, 1.89, 9.272], [1.15, 3.646, 16.018], [9.102, 10.183, 6.432], [2.8, 1.732, 5.096], [9.939, 0.973, 8.661], [10.293, 8.073, 24.477], [4.966, 10.473, 21.081], [8.369, 2.765, 20.61], [6.792, 2.825, 24.48], [1.546, 5.2, 21.142], [1.546, 4.118, 24.851], [3.293, 1.35, 23.09], [5.141, 7.943, 20.909], [10.291, 9.324, 22.894], [3.293, 2.824, 24.477], [4.763, 0.995, 19.291], [10.307, 9.07, 20.783], [10.438, 2.49, 19.277], [8.559, 6.6, 19.667], [8.543, 1.679, 24.904], [3.293, 6.6, 23.092], [6.794, 6.6, 23.091], [8.541, 9.368, 24.852], [8.543, 5.487, 23.379], [8.588, 10.492, 21.164], [10.294, 6.602, 23.088], [1.542, 1.677, 24.902], [1.502, 1.308, 19.778], [6.87, 5.341, 19.351], [3.173, 2.361, 19.229], [10.34, 3.929, 20.74], [3.293, 8.074, 24.479], [5.042, 1.678, 24.903], [1.484, 10.45, 21.321], [10.175, 7.762, 19.215], [10.292, 1.351, 23.091], [3.311, 5.27, 19.26], [6.553, 1.176, 16.024], [5.043, 6.928, 24.904], [5.029, 6.487, 19.444], [6.792, 9.323, 22.895], [10.292, 4.075, 22.897], [6.852, 0.3, 19.222], [6.829, 9.208, 20.682], [8.772, 1.192, 19.415], [6.794, 8.072, 24.478], [1.558, 7.91, 20.869], [10.232, 5.286, 19.243], [5.038, 4.118, 24.852], [8.539, 4.12, 24.854], [3.318, 5.163, 16.035], [6.793, 1.35, 23.092], [5.342, 2.752, 20.306], [8.545, 6.927, 24.904], [5.043, 0.237, 23.379], [8.489, 7.973, 21.123], [1.579, 2.724, 21.185], [3.292, 4.074, 22.894], [3.303, 3.875, 20.697], [6.792, 3.999, 20.825], [1.541, 0.238, 23.376], [5.005, 5.2, 21.222], [5.042, 5.488, 23.379], [5.042, 9.368, 24.852], [8.541, 0.239, 23.379], [6.792, 4.073, 22.896], [1.544, 6.978, 17.339], [3.298, 8.971, 20.794], [1.541, 9.368, 24.85], [10.182, 0.972, 15.059], [8.613, 5.254, 21.272], [3.293, 9.322, 22.894], [10.293, 2.824, 24.48], [1.482, 6.519, 19.285], [1.542, 5.488, 23.379], [1.541, 6.927, 24.904], [4.694, 10.478, 17.556], [6.461, 0.053, 12.935], [0.625, 8.858, 15.441], [8.224, 3.203, 15.161], [3.403, 7.795, 19.072], [1.292, 2.171, 15.182], [1.77, 1.055, 16.507], [6.981, 7.967, 19.021], [10.407, 10.453, 19.265], [7.396, 9.177, 12.66], [6.753, 3.846, 13.222], [2.994, 3.182, 11.856], [5.152, 2.238, 13.016], [5.8, 6.317, 12.261], [10.13, 5.389, 14.032], [8.206, 1.533, 15.665], [8.748, 1.544, 17.379], [0.429, 2.898, 13.572], [4.637, 6.231, 15.767], [1.27, 6.4, 15.152], [2.533, 9.242, 17.128], [2.959, 10.344, 19.327], [5.437, 10.035, 14.247], [6.282, 9.307, 16.641], [5.944, 5.435, 14.877], [5.408, 6.36, 17.401], [3.676, 6.681, 13.956]]}, "structure_after_r2SCAN": {"cell_angstrom": [10.5, 10.5, 30.0], "elements": "O O Si O O O O O O O Si O O O Si Si O O Si Si O O Si Si O O Si O Si Si O Si Si Si Si Si O Si Si O Si O Si O O O O O Si O O O O O O Si O O O O O O O Si O O Si O O O O O Hf O O Hf O O O O O Hf Hf Hf O Hf O O O O Hf O O O Hf O O Hf Hf O O O O O O O Hf O O O Hf Hf Hf O O O O O O O O Hf O O O Hf Hf Hf O Hf O Hf O O Hf O O O O Hf Hf Hf O O Mo O O O Mo O O O O Pr O O O O Mo O O Mo Pr Pr O O Pr O O O", "tags": "01011101001011010000100101111100011100000000010100001111011111011111100021121221221111222221221111221121121221112112212122112112122221121122122111111111111111111111111111", "positions_angstrom": [[8.918, 8.432, 8.275], [1.771, 9.002, 11.792], [9.775, 1.052, 7.041], [7.897, 10.076, 9.909], [9.913, 8.605, 10.716], [4.263, 8.495, 11.924], [4.837, 8.443, 7.873], [7.758, 1.329, 13.487], [6.283, 1.078, 8.489], [0.777, 1.049, 6.454], [4.23, 6.931, 12.39], [5.702, 6.305, 5.444], [0.401, 0.555, 11.049], [5.2, 6.555, 9.859], [7.134, 6.383, 6.317], [0.257, 9.583, 11.674], [3.78, 4.45, 5.19], [2.109, 9.531, 5.329], [1.842, 8.138, 6.17], [5.511, 2.351, 7.843], [8.593, 9.874, 15.425], [2.535, 3.349, 7.143], [4.111, 5.93, 5.84], [8.62, 3.586, 10.417], [6.579, 3.515, 7.62], [10.08, 9.634, 13.135], [0.349, 1.612, 9.835], [3.292, 5.961, 11.505], [10.081, 9.884, 14.738], [8.564, 8.615, 9.829], [4.159, 5.885, 7.464], [8.142, 3.76, 7.342], [2.794, 3.078, 8.712], [3.682, 2.047, 12.718], [2.45, 4.624, 11.184], [10.409, 4.325, 12.876], [8.94, 2.442, 6.742], [2.239, 0.499, 6.027], [9.228, 8.556, 6.684], [8.087, 7.658, 5.915], [5.133, 6.892, 8.307], [8.111, 5.044, 6.317], [3.501, 2.99, 5.879], [4.367, 2.756, 8.912], [4.866, 2.257, 6.369], [10.179, 2.952, 10.359], [2.849, 6.98, 5.521], [7.139, 4.766, 10.78], [3.508, 9.333, 8.202], [3.264, 0.193, 7.308], [6.653, 6.576, 7.859], [2.259, 8.384, 7.739], [7.628, 7.414, 10.406], [0.999, 4.905, 11.812], [2.946, 2.093, 14.2], [3.218, 9.62, 11.374], [0.204, 7.961, 6.227], [2.432, 4.402, 9.584], [7.658, 2.229, 10.507], [4.483, 8.179, 15.882], [3.405, 9.705, 9.764], [3.351, 0.585, 12.068], [8.663, 4.085, 8.853], [6.949, 0.865, 9.966], [5.877, 0.467, 11.13], [8.977, 4.06, 12.072], [6.547, 6.274, 10.749], [1.85, 1.887, 9.277], [1.19, 3.746, 15.96], [9.102, 10.183, 6.432], [2.8, 1.732, 5.096], [9.939, 0.973, 8.661], [10.348, 8.242, 24.283], [5.021, 10.656, 20.876], [8.418, 2.941, 20.411], [6.848, 2.995, 24.286], [1.593, 5.37, 20.967], [1.601, 4.288, 24.657], [3.348, 1.519, 22.896], [5.211, 8.122, 20.755], [10.346, 9.494, 22.7], [3.348, 2.993, 24.283], [4.817, 1.175, 19.07], [10.36, 9.245, 20.587], [10.486, 2.663, 19.099], [8.611, 6.767, 19.481], [8.598, 1.849, 24.71], [3.348, 6.77, 22.898], [6.849, 6.769, 22.897], [8.597, 9.538, 24.658], [8.598, 5.657, 23.185], [8.635, 10.665, 20.982], [10.349, 6.772, 22.894], [1.597, 1.847, 24.708], [1.558, 1.483, 19.545], [6.93, 5.526, 19.207], [3.235, 2.536, 19.029], [10.392, 4.097, 20.547], [3.348, 8.244, 24.285], [5.098, 1.847, 24.709], [1.549, 10.633, 21.118], [10.221, 7.938, 19.03], [10.348, 1.521, 22.897], [3.35, 5.437, 19.101], [6.686, 1.285, 15.921], [5.099, 7.097, 24.71], [5.072, 6.642, 19.307], [6.847, 9.493, 22.701], [10.347, 4.244, 22.703], [6.918, 0.446, 19.002], [6.877, 9.383, 20.486], [8.827, 1.363, 19.227], [6.85, 8.242, 24.284], [1.616, 8.098, 20.672], [10.291, 5.455, 19.059], [5.094, 4.288, 24.658], [8.595, 4.289, 24.66], [3.337, 5.278, 15.908], [6.848, 1.52, 22.898], [5.403, 2.926, 20.101], [8.6, 7.097, 24.71], [5.098, 0.407, 23.185], [8.525, 8.145, 20.922], [1.638, 2.891, 20.972], [3.348, 4.244, 22.7], [3.356, 4.029, 20.505], [6.849, 4.159, 20.64], [1.597, 0.408, 23.182], [5.055, 5.362, 21.045], [5.098, 5.658, 23.185], [5.097, 9.538, 24.658], [8.597, 0.408, 23.184], [6.848, 4.242, 22.702], [1.644, 7.148, 17.192], [3.357, 9.161, 20.603], [1.596, 9.538, 24.656], [10.269, 1.045, 14.952], [8.678, 5.428, 21.086], [3.348, 9.492, 22.7], [10.348, 2.993, 24.286], [1.532, 6.693, 19.111], [1.597, 5.658, 23.185], [1.597, 7.097, 24.71], [4.747, 10.672, 17.354], [6.524, 0.119, 12.899], [0.774, 8.976, 15.333], [8.267, 3.347, 15.02], [3.49, 7.971, 18.906], [1.366, 2.272, 15.146], [1.798, 1.165, 16.508], [7.01, 8.143, 18.805], [10.448, 10.62, 19.086], [7.422, 9.216, 12.628], [6.8, 3.952, 13.15], [3.102, 3.288, 11.851], [5.246, 2.279, 12.978], [5.801, 6.37, 12.242], [10.2, 5.459, 13.992], [8.318, 1.674, 15.512], [8.877, 1.715, 17.219], [0.507, 2.959, 13.529], [4.706, 6.305, 15.682], [1.389, 6.548, 14.997], [2.693, 9.387, 16.951], [3.014, 10.509, 19.119], [5.51, 10.15, 14.229], [6.434, 9.455, 16.569], [5.983, 5.495, 14.765], [5.448, 6.333, 17.315], [3.64, 6.796, 13.888]]}, "notes_on_the_results": {"known_limit": "Where our DFT code holds a lanthanide's 4f shell in the core, it uses pslibrary's PAW files with an added f projector. That projector was set by agreement with VASP, so a repeat in VASP isn't wholly independent. "}, "run_times": ["melt and quench of 2 cells with the learned potential PET-MAD, 64 runs (170 atoms): 4,188 to 8,327 s each on 4 vCPUs (AMD EPYC).", "r²SCAN relaxation in our DFT code, 128 runs (170 atoms): 178 to 1,289 s each on 16 vCPUs (AMD EPYC, Intel Xeon).", "HSE06 single point in our DFT code, 4 runs (170 atoms): 519 to 1,327 s each on 16 vCPUs (AMD EPYC, Intel Xeon)."]}